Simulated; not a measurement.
{"formula": "Lu3B5O12", "space_group": "Pmna", "property": "point defect", "of": {"defect": "N on O's site", "site": ["O", "4g", 0.25, 0.66, 0.25]}, "method": {"name": "HSE06 supercell at one k-point, with the atoms held where r²SCAN left them after a search in PBEsol, and corrected for its size", "program": "VASP 6.6.1, with our DFT code for the band gap and the permittivities, and pydefect 0.10.1 for the correction"}, "notes": ["Only the nearest neighbours are listed, so longer bonds may be left out.", "The remaining notes are on the crystal's structure and ground state.", "The measured crystal that matches it was made under high pressure, and may be only metastable at normal pressure.", "The gap in r²SCAN is typically 20 to 30% too narrow, by our tests."], "caution": "Some of these results are doubtful; see the notes after them.", "values": {"host_band_gap_eV": 7.17, "stable_charges": [0, -1], "further_charges_may_be_stable": true, "transition_levels": [{"charges": "0/-1", "above_valence_band_eV": 1.93, "below_conduction_band_eV": 5.23}]}, "structure": {"cell": {"a": 12.728, "b": 4.573, "c": 12.424}, "sites": [["Lu", "4e", 0.1322, 0, 0], ["Lu", "8i", 0.1354, 0.0028, 0.3064], ["B", "4f", 0.3384, 0.5, 0], ["B", "4h", 0, 0.4575, 0.3736], ["B", "4h", 0, 0.4628, 0.1492], ["B", "8i", 0.2019, 0.4677, 0.8491], ["O", "4g", 0.25, 0.66, 0.25], ["O", "4h", 0, 0.2394, 0.6398], ["O", "4h", 0, 0.242, 0.0697], ["O", "4h", 0, 0.3043, 0.2613], ["O", "8i", 0.0949, 0.3396, 0.855], ["O", "8i", 0.0959, 0.335, 0.4257], ["O", "8i", 0.2041, 0.2215, 0.1517], ["O", "8i", 0.2331, 0.3087, 0.5644]], "relaxed_in": "r²SCAN", "starting_structure": "a measured one from the Crystallography Open Database"}, "ground_state": {"method": "r²SCAN", "program": "our DFT code", "energy_above_hull_meV_per_atom": 0, "magnetic_order": "none"}, "notes_on_the_results": {"notes": ["Charges from +1 to −1 were calculated, in a supercell of 160 atoms whose images lie 9.1 Å apart. There, at one mean-value k-point, away from Γ, VASP relaxed ten defect structures with PBEsol, and then, with r²SCAN, the best at each charge that the defect held. A relaxation stops, often at its first step in the second functional, once it is predicted to gain under 4 meV more in the first or 8 meV in the second, and that gain is counted. One that runs out of steps may have up to 50 meV left. The size correction (after Kumagai and Oba) uses a static permittivity of 9.6 to 10.1 by axis. Of three sites it is on the one that is lowest at a charge of −1, by 0.11 and 1.48 eV in PBEsol. Its other charges were started only there, and on another site its levels may differ. Of the eight sites that O has, only three were calculated.", "VASP then ran HSE06 on three of the defect's structures and on the perfect cell, with the atoms held. Those are the states that were stable in r²SCAN or might become so, and the hybrid hasn't tested any other charge. The valence-band top is the perfect cell's highest level, moved by r²SCAN's step from its k-point to the true top, and the gap of 7.2 eV is HSE06's by our DFT code.", "The study in r²SCAN has these doubts. At a charge of +1, but for the move of the valence-band top to HSE06's, holes are bound hardly more deeply than in the perfect crystal, if at all, and may lie on the host. So that charge isn't counted. Whether a charge more positive than 0 is stable isn't known, since that turns on an energy that this method can't give. The hybrid ran only on its structures, so a level beside a charge of +1 isn't settled here either.", "As the Fermi level rises through the gap, the defect's charge goes from 0 to −1. (0/−1) lies 1.93 eV above the valence-band top and 5.23 eV below the conduction-band bottom. No positive state was found to be stable in the gap (though the crossing (+1/0) lies only 0.38 eV inside the valence band).", "Counting from the valence-band top, the study from r²SCAN's energies, in the same gap, has (+1/0) at 0.41 eV; (0/−1) at 2.04 eV. Not all of that study's levels are settled.", "At a charge of −1, it has 2 B at 1.44 Å and 2 Lu at 2.21 Å, where O had 2 B at 1.49 Å and 2 Lu at 2.25 Å. At a charge of 0, with one unpaired electron and 61% of the atoms' spin on one N, it has 2 B at 1.49 Å and 2 Lu at 2.29 Å, where O had 2 B at 1.49 Å and 2 Lu at 2.25 Å.", "At a charge of +1, HSE06 leaves a force of 0.9 eV/Å, net of any in the perfect cell, on an atom of a localised state that misses being stable by 0.38 eV, so that state might gain up to some tenths of an eV by relaxing.", "HSE06 often makes so wide a gap too narrow, by a few tenths of an eV or, in the widest, by over 2 eV, so levels may lie further from one edge or both than is given, and one just inside the true gap may be missed."], "on_the_method": {"known_error": "Only two deep acceptors' levels were checked, which were 0.06 and 0.13 eV deeper than measured."}}, "run_times": {"this_property": ["Our DFT code, r²SCAN single point (80 atoms, 12 k-points): 9 s on 16 vCPUs (AMD EPYC).", "Our DFT code, HSE06 single point with band energies (80 atoms, 8 k-points, bands at 2 k-points): 5.3 min on 32 vCPUs (Intel Xeon).", "Our DFT code, r²SCAN single point with band energies (80 atoms, 32 k-points, bands at 4 k-points): 22 s on 16 vCPUs (AMD EPYC).", "Our DFT code, r²SCAN DFPT Γ-point phonons, permittivity and Born charges with their ground state (80 atoms, 12 k-points, further k-points of its own for the field's response): 4.2 min on 16 vCPUs (AMD EPYC).", "pydefect, finite-size charge corrections, 12 runs: 2 to 4 s each on 4 vCPUs, summing to 31 s.", "Its runs, timed or not, include those on the perfect crystal, and the semilocal search for the defect's structures."]}}